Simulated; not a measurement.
{"formula": "BeTe", "space_group": "P6_3mc", "property": "surface energy and band edges", "of": {"face": "(1 0 -1 0)", "termination": "BeTe, with BeTe at 1.15 Å beneath it as cut"}, "method": {"name": "r²SCAN on a slab, with HSE06 for the band edges that are marked so", "program": "dft", "known_error": "In our tests on ten faces, ionisation energies were on average 0.4 eV off in HSE06 and 0.8 in r²SCAN, and up to 1.1 and 1.7 too low (MgO), and seven faces' affinities 0.3 and 0.4 eV off on average, and up to 0.9 and 1.2; the surface energy is untested."}, "notes": ["The band edges are the crystal's own, and leave out the face's states in the gap.", "The cut breaks 7.6 Be–Te (2.45 Å) bonds per nm², for the two new faces together.", "The slab is bare and stoichiometric. A learned potential (PET-OMat) chose its cut and starting positions, from which r²SCAN relaxed it, with its middle held. A reconstruction may have been missed.", "The remaining notes are on the crystal's structure and ground state.", "The gap in r²SCAN is typically 20 to 30% too narrow, by our tests.", "With spin–orbit coupling a gap in r²SCAN is usually too narrow, so it needn't be nearer the real one than the gap without."], "structure": {"cell": {"a": 3.987, "c": 6.582}, "sites": [["Be", "2b", "1/3", "2/3", 0], ["Te", "2b", "1/3", "2/3", 0.3736]], "relaxed_in": "r²SCAN", "starting_structure": "a calculated one from the Materials Project", "slab": {"atoms": 28, "thickness_A": 24.2, "surface_cell": {"a": 3.99, "b": 6.58, "gamma": 90.0}}}, "values": {"surface_energy_J_per_m2": 0.4, "ionisation_energy_eV": 5.33, "electron_affinity_eV": 2.76, "ionisation_energy_hse06_eV": 5.57, "electron_affinity_hse06_eV": 2.65, "gap_at_face_eV": 2.37, "empty_surface_states_below_conduction_bottom_eV": 0.21, "tensile_surface_stress_averaged_over_directions_N_per_m": 0.1, "outer_atoms_move_out_from_slab_middle_A": {"Be": -0.55, "Te": 0.12}}, "ground_state": {"method": "r²SCAN", "program": "dft", "energy_above_hull_meV_per_atom": 6, "magnetic_order": "none"}, "notes_on_the_results": {"notes": ["The values leave out spin–orbit coupling, which takes the crystal's gap from 2.57 to 2.28 eV, and can move both band edges.", "The remaining notes are on the crystal's structure and ground state.", "The crystal lies 6 meV per atom above another structure of this formula, one from the Materials Project in space group F-43m."]}, "run_times": {"this_property": ["The learned potential PET-OMat, first guess at the structure, which DFT may not use (4 atoms): 8 s on 4 vCPUs (AMD EPYC).", "The learned potential PET-OMat, screening and relaxations of candidate slabs, 3 runs (at most 128 atoms): from 36 s (1 face) to 2.7 min (12 faces) on 16 vCPUs (AMD EPYC), summing to 4.0 min.", "r²SCAN relaxation in a fixed cell, 6 runs (cell with vacuum): from 10 s (20 atoms, 15 k-points, 4 steps) to 36 s (40 atoms, 9 k-points, 4 steps) on 16 vCPUs, summing to 2.2 min.", "r²SCAN single point, 10 runs: from 5 s (4 atoms, 156 k-points) to 95 s (32 atoms, 8 k-points, cell with vacuum) on 4 vCPUs, summing to 5.9 min.", "r²SCAN single point, 2 runs (cell with vacuum): 20 s (40 atoms, 12 k-points) and 26 s (48 atoms, 8 k-points) on 16 vCPUs (Intel Xeon).", "r²SCAN single point with band energies, 3 runs (cell with vacuum): from 33 s (40 atoms, 12 k-points, bands at 16 k-points) to 78 s (48 atoms, 8 k-points, bands at 14 k-points) on 16 vCPUs (Intel Xeon), summing to 2.8 min.", "r²SCAN single point with band energies, 2 runs (4 atoms, bands at 1 k-point): 4 s (144 k-points) and 4 s (108 k-points) on 4 vCPUs (AMD EPYC).", "HSE06 single point (4 atoms, 144 k-points): 6 s on 16 vCPUs (AMD EPYC).", "HSE06 single point, 3 runs (cell with vacuum): from 21 s (28 atoms, 4 k-points) to 53 s (32 atoms, 4 k-points) on 16 vCPUs (Intel Xeon), summing to 1.9 min.", "Together these used 3.6 vCPU-hours.", "These runs were for 3 cuts of its faces together."]}}